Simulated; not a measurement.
{"formula": "RbK2Ag3P2", "space_group": "R-3m", "property": "spin–orbit splittings at the band edges", "method": {"name": "r²SCAN with spin–orbit coupling", "program": "dft", "known_error": "In our tests on 11 semiconductors with no atom heavier than tellurium, r²SCAN's split-off energies were typically 5% under the measured ones (in Carrier and Wei, arXiv:cond-mat/0403409), while its gaps are usually too narrow, and its spin splittings have had only one test against measurement (Sakano et al., arXiv:1205.3005)."}, "notes": ["The bands, and so the gap, were made self-consistent with spin–orbit coupling, with no atom moved.", "The crystal has an inversion, which with time reversal keeps every level twofold, so no band's spins are split.", "Coordinates of k are in the reciprocal axes of the conventional cell.", "The remaining notes are on the crystal's structure and ground state.", "The gap in r²SCAN+rVV10 is typically 20 to 30% too narrow, by our tests."], "values": {"r²SCAN_gap_without_the_coupling_eV": 1.34, "r²SCAN_gap_with_the_coupling_eV": 1.31, "valence_top_at": "zone-boundary point k = (0, 0, 1.5)", "conduction_bottom_at": "zone-boundary point k = (0, 0, 1.5)", "valence_spin_splitting_meV": 0, "valence_spin_splitting_coefficient_α_eV_Å": 0, "conduction_spin_splitting_meV": 0, "conduction_spin_splitting_coefficient_α_eV_Å": 0}, "structure": {"cell": {"a": 5.901, "c": 20.834}, "sites": [["Rb", "3a", 0, 0, 0], ["K", "6c", 0, 0, 0.4069], ["Ag", "9d", 0.5, 0, 0.5], ["P", "6c", 0, 0, 0.2514]], "relaxed_in": "r²SCAN+rVV10", "starting_structure": "a calculated one, made by putting other elements into a structure from the Materials Project or the Crystallography Open Database and relaxing it with the learned potential PET-OMat"}, "ground_state": {"method": "r²SCAN+rVV10", "program": "dft", "energy_above_hull_meV_per_atom": 0, "magnetic_order": "none"}, "notes_on_the_results": {"notes": ["Without the coupling, neither edge is a threefold level that lies clear of the other bands, so no split-off energy is given."]}, "run_times": {"this_property": ["r²SCAN single point, 2 runs (8 atoms): 3 s (4×4×4 k-mesh) and 6 s (196 k-points) on 4 vCPUs.", "r²SCAN single point with band energies, 2 runs (8 atoms, 4×4×4 k-mesh): 7 s (bands at 48 k-points) and 10 s (bands at 12 k-points) on 4 vCPUs.", "r²SCAN+SOC single point with band energies (8 atoms, 4×4×4 k-mesh, with a search for the band edges over many further k-points): 7 s on 16 vCPUs (AMD EPYC).", "Together these used 3.6 vCPU-minutes."]}}